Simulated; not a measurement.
{"formula": "Pd3V2S8", "space_group": "P-3m1", "property": "refractive index and optical absorption", "method": {"name": "r²SCAN+rVV10 by independent particles, moved to HSE06's gap, without excitons, local fields, phonons or spin–orbit coupling", "program": "dft", "known_error": "In our tests on 54 crystals with direct gaps over 1.2 eV, it missed the refractive index measured below the gap by 3% on average, while Abbe numbers were about a quarter too high, and absorption near the edge was often only half the measured."}, "notes": ["Local fields would lower the index and the absorption most for light polarised perpendicular to its layers. In our tests on four layered semiconductors, that index less the one within the layers was 0.2 to 0.6 too high, so a large birefringence may be half the real one, and a small one many times too small or of the wrong sign.", "The onsets share the error of HSE06's gap. In our tests on nine compounds of Pd, Pt or Ir without moments, none an oxide, fluoride or chloride, HSE06 missed the measured gap by 0.3 eV on average, either way."], "caution": "The crystal's structure or ground state is in some doubt; see the notes after the results.", "structure": {"cell": {"a": 7.235, "c": 6.352}, "sites": [["Pd", "3e", 0.5, 0, 0], ["V", "2d", "1/3", "2/3", 0.3119], ["S", "2d", "1/3", "2/3", 0.6331], ["S", "6i", 0.1716, 0.8284, 0.1852]], "relaxed_in": "r²SCAN+rVV10", "starting_structure": "a calculated one from the Open Quantum Materials Database"}, "values": {"refractive_index_at_long_wavelengths": 2.97, "electronic_permittivity": 8.81, "refractive_index_at_589_nm": 3.77, "refractive_index_at_589_nm_by_polarisation": {"across c": 3.36, "along c": 4.46}, "birefringence_at_long_wavelengths": 0.516, "birefringence_at_589_nm": 1.102, "abbe_number": null, "onset_of_direct_absorption_at_1_per_μm_eV": 2.25, "onset_above_band_gap_eV": 0.53, "onset_of_direct_absorption_at_10_per_μm_eV": 2.33, "direct_absorption_at_589_nm_per_μm": 0, "efficiency_of_an_ideal_solar_cell_0.5_μm_thick_by_direct_absorption_percent": 12.5}, "ground_state": {"method": "r²SCAN+rVV10", "program": "dft", "energy_above_hull_meV_per_atom": 53, "magnetic_order": "none"}, "notes_on_the_results": {"notes": ["Every transition is moved up by 0.76 eV, which makes the least direct gap 2.25 eV, as in HSE06. The band gap in HSE06 is 1.72 eV, and without phonons nothing is absorbed between the two.", "The transition across r²SCAN+rVV10's least direct gap, at K, is weak: its Kane energy 2|p|²/m is 0.82 eV, as a mean over polarisations (0.00 across c and 2.5 along c). The first transition at that point whose mean Kane energy is 1 eV or more lies 0.68 eV higher. But absorption is strong just above that gap, so the transition across the least direct gap doesn't describe the edge.", "The polarisations' onsets lie close together: their spread, from where one reaches 1 per μm to where all do, is 0.06 eV.", "Up to 9 eV, the mean ε₂, smoothed, has peaks of 11 at 2.5 eV, 13 at 3.3 eV and 6.6 at 5.5 eV.", "The mean index rises by 0.0876 from 656 to 486 nm, for an Abbe number of 31.7, which doesn't count, since the crystal absorbs at or near those wavelengths.", "Sunlight (AM1.5G) offers 22.0 mA/cm² above the band gap of 1.72 eV, of which a film 500 nm thick on a mirror, with no reflection at its front, absorbs 9.7 by direct transitions. With only the radiative loss of a perfect absorber with that gap, a film's efficiency would be 12.5%. With so indirect a gap a real film also absorbs with a phonon's help, as silicon does, and could be far more efficient.", "The remaining notes are on the crystal's structure and ground state.", "At its size, the gap in r²SCAN+rVV10 is typically 20 to 40% too narrow, by our tests, and can be under half the real one."]}, "run_times": {"this_property": ["HSE06 single point with band energies (13 atoms, 80 k-points, bands at 5 k-points): 37 s on 16 vCPUs (AMD EPYC).", "r²SCAN+rVV10 single point with independent-particle optics, 2 runs (13 atoms, 80 k-points): 24 s (1 k-point for the optics, 45 empty bands) and 7.0 min (80 empty bands) on 4 vCPUs (AMD EPYC).", "Together these used 39 vCPU-minutes."]}}